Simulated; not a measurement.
{"formula": "La2GaGe", "space_group": "Amm2", "property": "a calculation that gave no result", "of": {"calculation": "magnetocrystalline anisotropy", "settings": {"functional": "r2SCAN", "self-consistent": false}}, "method": {"name": "magnetocrystalline anisotropy, for the crystal as relaxed in r²SCAN", "program": "dft"}, "notes": ["The remaining notes are on the crystal's structure and ground state.", "r²SCAN can give a metal moments that are too large, or that the real one lacks, and can choose the wrong order."], "caution": "The crystal's structure or ground state is in some doubt; see the notes after the results.", "structure": {"cell": {"a": 4.193, "b": 4.58, "c": 11.493}, "sites": [["La", "2a", 0, 0, 0], ["La", "2b", 0.5, 0, 0.2822], ["Ga", "2a", 0, 0, 0.7107], ["Ge", "2b", 0.5, 0, 0.5706]], "relaxed_in": "r²SCAN", "starting_structure": "a calculated one from the Open Quantum Materials Database"}, "ground_state": {"method": "r²SCAN", "program": "dft", "energy_above_hull_meV_per_atom": 25, "magnetic_order": "ferromagnetic", "kind_of_order_is_decided_in_this_method": false}, "notes_on_the_results": {"notes": ["The anisotropy is not settled, since the spins' response to spin–orbit coupling could not be solved.", "The remaining notes are on the crystal's structure and ground state.", "The magnetic order is undecided, since a rougher run with opposed spins, which are slight within the atomic spheres, ended near or below parallel spins and wasn't followed up."]}, "run_times": {"this_calculation": ["r²SCAN single point with force-theorem magnetic anisotropy, stopped by an error (4 atoms, 384 k-points, spin-polarised): 46 s on 16 vCPUs (AMD EPYC)."]}}